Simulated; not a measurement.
{"formula": "Sr2CaAsN", "space_group": "Imma", "property": "dielectric response", "method": {"name": "r²SCAN perturbation theory for the field, and r²SCAN+rVV10 finite displacements for the vibrations, at 0 K", "program": "dft", "known_error": "In our tests against measurements, in r²SCAN, electronic permittivities of main-group and closed-shell compounds were typically 4% too high (65 crystals)."}, "notes": ["In our tests on crystals that have gaps under 1.5 eV and no Pb or Bi, the electronic permittivity was up to 40% off.", "The indices and the reflectance, at normal incidence, hold well below the gap and above the vibrations, and the polarisability is by Clausius and Mossotti's relation. A single permittivity is a mean over directions, and the single index and the reflectance follow from the mean electronic permittivity. The principal indices are listed lowest first, and the birefringence is their spread.", "Tensors have x along a and y in the plane of a and b, and a Born tensor is that of the atom at its site's listed position, with a row for each direction of the field.", "The listed frequencies are harmonic, at Γ and transverse, with each degenerate set given once, and a negative one is imaginary. Stability away from Γ wasn't calculated."], "caution": "Some of these results are doubtful; see the notes after them.", "values": {"static_permittivity": null, "electronic_permittivity": 7.46, "ionic_permittivity": null, "refractive_index": 2.73, "principal_refractive_indices": [2.624, 2.763, 2.806], "birefringence": 0.182, "reflectance_below_the_gap": 0.215, "electronic_polarisability_Å3_per_formula_unit": 19.8, "static_permittivity_tensor": null, "electronic_permittivity_tensor": [[7.87, 0, 0], [0, 6.89, 0], [0, 0, 7.63]], "born_charges_e": [{"site": "Sr", "mean": 2.38, "tensor": [[2.41, 0, -0.11], [0, 2.17, 0], [-0.07, 0, 2.56]]}, {"site": "Ca", "mean": 2.41, "tensor": [[2.56, 0, 0], [0, 2.42, 0], [0, 0, 2.26]]}, {"site": "As", "mean": -3.14, "tensor": [[-3.25, 0, 0], [0, -2.89, 0], [0, 0, -3.3]]}, {"site": "N", "mean": -4.03, "tensor": [[-4.13, 0, 0], [0, -3.88, 0.44], [0, -0.08, -4.08]]}], "infrared_active_frequencies_cm-1": [41, 92, 96, 100, 139, 184, 210, 217, 299, 303, 309, 427, 430], "permittivity_that_each_adds": null, "other_optical_frequencies_cm-1": [-44, -8, 76, 79, 95, 115, 128, 130, 135, 162, 167, 199, 287, 424], "highest_polar_longitudinal_frequency_cm-1": 446}, "structure": {"cell": {"a": 7.134, "b": 9.409, "c": 7.241}, "sites": [["Sr", "8g", 0.25, 0.0302, 0.25], ["Ca", "4e", 0, 0.25, 0.9323], ["As", "4e", 0, 0.25, 0.516], ["N", "4a", 0, 0, 0]], "relaxed_in": "r²SCAN+rVV10", "starting_structure": "a calculated one, made by putting other elements into a structure from the Materials Project or the Crystallography Open Database and relaxing it with the learned potential PET-OMat"}, "ground_state": {"method": "r²SCAN+rVV10", "program": "dft", "energy_above_hull_meV_per_atom": 16, "magnetic_order": "none"}, "notes_on_the_results": {"notes": ["The least direct gap is only 0.69 eV in r²SCAN+rVV10, whose gaps are usually too narrow, so the electronic permittivity and the figures that grow with it may be too large. In our tests r²SCAN's ε∞ was 7% above measurement in GaAs, but 29% in Cu₂O, whose band edge has d states.", "The static permittivity is too unsure to count as a result. A vibration at Γ is imaginary, at 44i cm⁻¹, so in r²SCAN+rVV10 the crystal would distort, unless zero-point motion or heat holds it. The ions' response holds only at a minimum. Moving the atoms along the vibration at 44i cm⁻¹ would lower the space group to C2/m. As calculated, the static permittivity would be 76.7 along a, 22.2 along b and 23.1 along c, with a mean of 40.7.", "The lowest optical vibration's kinetic energy is 47% Ca, 40% Sr and 14% As, and the highest one's 100% N.", "The structure's symmetry forbids piezoelectricity.", "The remaining notes are on the crystal's structure and ground state.", "At its size, the gap in r²SCAN+rVV10 is typically 20 to 40% too narrow, by our tests, and can be under half the real one."]}, "run_times": {"this_property": ["r²SCAN+rVV10 finite-difference Γ-point phonons with their ground state (10 atoms, 192 k-points): 8 s on one H100 GPU.", "r²SCAN DFPT permittivity and Born charges with their ground state (10 atoms, 192 k-points, further k-points of its own for the field's response): 6.1 min on 4 vCPUs (Intel Xeon Platinum 8259CL).", "Together these used 24 vCPU-minutes and 8 s of an H100."]}}